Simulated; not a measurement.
{"material": "amorphous Si₇₉Sc₂₁ oxynitride with 19% N", "family": "silicate, aluminate and oxynitride glasses", "design": {"Al": 0, "Mg": 0, "Sr": 0, "La": 0, "Y": 0, "Sc": 21, "Ta": 0, "Ti": 0, "nitrogen": 19}, "nominal_atomic_percent": {"Si": 28.93, "Sc": 7.69, "O": 51.34, "N": 12.04}, "method": "A learned potential (a NEP fitted to r²SCAN) cooled 16 melts of about 399 atoms from 4089 K at 7 K/ps in LAMMPS. Anions were kept from pairing in the melts, and any percentage of N in the name is of the anions. The densities and neighbours are the potential's, at 300 K, over the 16 that stayed amorphous. The mean coordination counts the anions around a cation, which lie within 2.75 Å of Sc and 2.1 Å of Si, or 0.1 Å more for nitrogen. The neighbours are counted in the same way. The rest are means over small cells, which the potential quenched faster. r²SCAN in the DFT code relaxed the atoms without spin, in a cell whose volume the potential had set, and HSE06 was run on the result. A gap lies between a cell's highest filled and lowest empty levels at Γ, so tail and defect states count. The formation energy is from the elements' crystals and O₂ and N₂ molecules, with no correction. The quench is many orders of magnitude faster than any real melt's, and the glass has no hydrogen or pores, so a deposited film may be denser or lighter. This composition may crystallise, unmix or lose nitrogen when it is really melted.", "check_against_measurements": {"summary": "This method's density was compared with 56 measurements on bulk silicate, aluminate and oxynitride glasses, of which 23 were new after the potential's last refit. It was 4% low on average and 11% low at worst, in the only glass with Ta, and a change between two glasses was off by 3.7% (root mean square). Only one glass had Ti, and every one with nitrogen also had Mg, Sr, Sc, Y or La. The number density is the same quantity over the known mean mass, so it has the same errors. No deposited film was compared, and nor was any gap, formation energy or coordination number.", "properties": {"density": {"bar": "met", "least_change_taken_as_resolved": "8%"}, "number density": {"bar": "met", "least_change_taken_as_resolved": "8%"}}}, "density_g_per_cm3": {"mean": 2.659, "standard_error": 0.011}, "atoms_per_nm3": {"mean": 74.538, "standard_error": 0.313}, "mean_coordination": {"mean": 4.279, "standard_error": 0.007}, "formation_energy_ev_per_atom": {"mean": -2.625, "standard_error": 0.014}, "r2scan_gap_ev": {"mean": 3.521, "standard_error": 0.117}, "hse06_gap_ev": {"mean": 4.68, "standard_error": 0.109}, "each_glass_density_g_per_cm3": [2.578, 2.64, 2.596, 2.709, 2.638, 2.642, 2.623, 2.714, 2.675, 2.682, 2.645, 2.662, 2.68, 2.706, 2.618, 2.731], "neighbours": {"Sc": {"O": {"number": 4.447, "distance_angstrom": 2.158}, "N": {"number": 0.878, "distance_angstrom": 2.231}}, "Si": {"O": {"number": 2.944, "distance_angstrom": 1.636}, "N": {"number": 1.058, "distance_angstrom": 1.726}}}, "small_cells": {"asked": 6, "relaxed": 6, "with_hse06": 6, "whose_relaxation_ended_early": 0, "with_crystalline_order": 0}, "run_times": ["a learned potential's quench at 7 K/ps in LAMMPS, 4 melts to a run, 4 runs (396 to 401 atoms): 3,488 to 4,050 s each on 4 vCPUs (AMD EPYC, Intel Xeon).", "a learned potential's quench of 6 small cells in LAMMPS (82 atoms): 240 s on 4 vCPUs (AMD EPYC).", "r²SCAN relaxation, 6 runs (79 to 82 atoms): 25 to 121 s each on 16 vCPUs (AMD EPYC, Intel Xeon).", "r²SCAN single point, 6 runs (79 to 82 atoms): 5 to 19 s each on 16 vCPUs (AMD EPYC, Intel Xeon).", "HSE06 single point, 6 runs (79 to 82 atoms): 16 to 45 s each on 16 vCPUs (AMD EPYC, Intel Xeon)."]}